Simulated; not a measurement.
{"formula": "Ca3YIn12", "space_group": "P4/mmm", "property": "relaxed structure and formation energy", "method": {"name": "r²SCAN", "program": "dft", "known_error": "On alloys and other crystals with few anions or none in our tests, it missed measured formation enthalpies by 0.05 eV per atom and volumes by 1.5% on average. Its competing phases and elements may have used any of our builds. Put on one zero, their energies agreed within 0.13 meV per atom in nine of ten, but about one magnetic run in fifty ended in another state."}, "notes": ["A learned potential took the relaxation's first steps, and DFT finished it. No distortion of lower symmetry was looked for, except any that an order of spins or orbitals brings, so the crystal may be unstable against one.", "The hull is built from a list of measured and predicted phases of these elements, in the same method. Most of those were relaxed by a learned potential and then loosely by DFT, which in a few left the potential's cell as it was.", "In our tests the cohesive energies of 22 transition metals missed by 0.4 eV per atom on average, and a compound carries its elements' errors in proportion.", "The states at the Fermi level are averaged over about 0.1 eV.", "A label such as Ca1 counts that element's sites, in the structure's order.", "The formation energy is relative to fcc Ca, hcp Y (ferromagnetic in r²SCAN, unlike the real metal; the moments lower that metal by about 40 meV per Y atom) and tetragonal In.", "Our list of phases has no other structure of this formula, so none was compared."], "structure": {"cell": {"a": 4.663, "c": 18.642}, "sites": [["Ca", "1a", 0, 0, 0], ["Ca", "2g", 0, 0, 0.2521], ["Y", "1b", 0, 0, 0.5], ["In", "1c", 0.5, 0.5, 0], ["In", "1d", 0.5, 0.5, 0.5], ["In", "2h", 0.5, 0.5, 0.2513], ["In", "4i", 0, 0.5, 0.1257], ["In", "4i", 0, 0.5, 0.3762]], "relaxed_in": "r²SCAN", "before_relaxation": {"source": "a calculated one from the Alexandria database", "space_group": "P4/mmm", "cell": {"a": 4.723, "c": 18.638}, "sites": [["Ca", "1a", 0, 0, 0], ["Ca", "2g", 0, 0, 0.2515], ["Y", "1b", 0, 0, 0.5], ["In", "1c", 0.5, 0.5, 0], ["In", "1d", 0.5, 0.5, 0.5], ["In", "2h", 0.5, 0.5, 0.2511], ["In", "4i", 0, 0.5, 0.1255], ["In", "4i", 0, 0.5, 0.3763]]}}, "values": {"formation_energy_eV_per_atom": -0.441, "energy_above_hull_meV_per_atom": 25, "cohesive_energy_eV_per_atom": 2.89, "band_gap_eV": 0.0, "states_at_fermi_level_per_eV_per_atom": 0.41, "unenhanced_sommerfeld_coefficient_mJ_per_K2_per_mol_of_atoms": 0.97, "density_g_per_cm3": 6.5, "volume_Å3_per_atom": 25.33, "magnetic_order": "none", "dimensions_of_bonding": 3, "is_polar": false, "nearest_neighbours_Å": {"Ca–In": 3.28, "In–In": 3.28, "Y–In": 3.28}, "neighbours": {"Ca1 and Ca2": "12 In at 3.28 to 3.31 Å [cuboctahedron]", "Y": "12 In (8 at 3.28 and 4 at 3.30 Å) [cuboctahedron]", "In1, In3 and In4": "4 Ca at 3.30 to 3.31 Å and 8 In at 3.29 to 3.31 Å [cuboctahedron]", "In2": "8 In at 3.28 Å and 4 Y at 3.30 Å [cuboctahedron]", "In5": "2 Y at 3.28 Å, 8 In (2 at 3.28, 2 at 3.29 and 4 at 3.30 Å) and 2 Ca at 3.28 Å [cuboctahedron]"}, "lowest_mixture_of_other_formulas": [{"formula": "CaIn2", "space_group": "P6_3/mmc", "share_of_atoms": 0.562, "formation_energy_eV_per_atom": -0.594, "structure_is_from": "the Materials Project"}, {"formula": "YIn3", "space_group": "Pm-3m", "share_of_atoms": 0.25, "formation_energy_eV_per_atom": -0.528, "structure_is_from": "the Materials Project"}, {"formula": "In", "share_of_atoms": 0.188}], "energy_above_that_mixture_meV_per_atom": 25}, "notes_on_the_results": {"notes": ["The relaxed crystal is itself among the listed phases, one from Alexandria.", "No moments survive from a start with parallel spins."]}, "run_times": {"relaxation_and_ground_state": ["The learned potential PET-MAD, first guess at the structure, which DFT may not use (16 atoms): 11 s on 4 vCPUs (Intel Xeon).", "r²SCAN single point, 3 runs (16 atoms): from 14 s (98 k-points, light settings) to 25 s (98 k-points, spin-polarised, light settings) on 4 vCPUs (Intel Xeon), summing to 58 s.", "r²SCAN single point (16 atoms, 588 k-points): 18 s on 16 vCPUs (AMD EPYC).", "r²SCAN relaxation, 2 runs (16 atoms, 5 steps): 24 s (98 k-points) and 40 s (588 k-points) on 16 vCPUs (AMD EPYC).", "r²SCAN single point with band energies (16 atoms, 144 k-points, bands at 70 k-points): 17 s on 16 vCPUs (AMD EPYC).", "Together these used 31 vCPU-minutes."]}}